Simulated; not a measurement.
{"formula": "HfCrCo", "space_group": "Imma", "property": "plasma frequency and Fermi velocity", "method": {"name": "r²SCAN", "program": "The DFT code and BoltzTraP2 26.3.1", "known_error": "In our tests on 28 metals, its plasma frequencies missed the measured ones by 13% in the median and were mostly too high, most of all in the magnets Fe and FeSn, at 1.7 and 2.6 times the measured."}, "notes": ["BoltzTraP2 interpolated the bands from 644 irreducible k-points. The sums over the Fermi surface are at 300 K, without spin–orbit coupling. The plasma frequency is Drude's, unscreened. All electrons are taken to have one mean free path λ, which isn't calculated. Correlations that make electrons heavier are left out.", "These are the figures of the magnetic order that is given, and can change much with that order.", "The remaining notes are on the crystal's structure and ground state.", "r²SCAN puts the magnetic metals Cr, Fe and Co too low in energy beside many of their compounds, so one that has been made can seem unstable, most of all where that element is among its competing phases.", "r²SCAN can give a metal moments that are too large, or that the real one lacks, and can choose the wrong order."], "values": {"plasma_frequency_eV": 3.39, "rms_fermi_velocity_1e5_m_per_s": 3.01, "resistivity_times_mean_free_path_1e-16_ohm_m2": 13.8, "lowest_plasma_frequency_eV": 3.27, "highest_plasma_frequency_eV": 3.46, "resistivity_times_mean_free_path_along_best_axis_1e-16_ohm_m2": 12.5, "resistivity_times_mean_free_path_along_worst_axis_1e-16_ohm_m2": 14.8}, "structure": {"cell": {"a": 4.747, "b": 5.088, "c": 7.168}, "sites": [["Hf", "4e", 0, 0.25, 0.6226], ["Cr", "4c", 0.25, 0.25, 0.25], ["Co", "4a", 0, 0, 0]], "relaxed_in": "r²SCAN", "starting_structure": "a calculated one from the Alexandria database"}, "ground_state": {"method": "r²SCAN", "program": "dft", "energy_above_hull_meV_per_atom": 169, "magnetic_order": "antiferromagnetic"}, "notes_on_the_results": {"notes": ["The plasma frequency is 3.46 eV along b, 3.43 along a and 3.27 along c, with a root mean square of 3.39. On their own k-mesh, these sums have 0.70 states per eV and atom at the Fermi level.", "The resistivity times λ is 12.5 × 10⁻¹⁶ Ω m² along b, 14.2 along a and 14.8 along c, with a harmonic mean of 13.8."]}, "run_times": {"this_property": ["r²SCAN single point with band energies, 3 runs (6 atoms, 1,056 k-points, spin-polarised): from 17 s (bands at 226 k-points) to 50 s (bands at 320 k-points) on 16 vCPUs, summing to 96 s.", "BoltzTraP2, band interpolation and Boltzmann transport, 2 runs (6 atoms, 10 bands): 5 s (226 irreducible k-points) and 6 s (644 irreducible k-points) on 4 vCPUs (AMD EPYC).", "Together these used 26 vCPU-minutes."]}}